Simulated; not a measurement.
{"formula": "ZnInPS", "space_group": "R3m", "property": "point defect", "of": {"defect": "Er on In's site"}, "method": {"name": "r²SCAN supercell at one k-point, searched from several starting structures in PBEsol, corrected for its size, and set against HSE06's band edges, with the 4f electrons of Er held in the core, as many as Er³⁺ has", "program": "VASP 6.6.1, with our DFT code for the band edges and the permittivity, and pydefect 0.10.1 for the correction", "known_error": "This sort of defect wasn't checked systematically, but donors' levels deeper than 0.1 eV were 0.4 eV from measured ones on average, and anion vacancies' 0.6 eV; any level at which the 4f shell of Er gains or loses an electron is missing, and so is any charge that needs one; formation energies were 0.5 eV off for Schottky and Frenkel pairs, nearly all in halides, and a like calculation of neutral oxygen vacancies was 0.8 eV off."}, "notes": ["Charges from +2 to −2 were calculated, in a supercell of 48 atoms whose images lie 10.6 Å apart. There, at one mean-value k-point, away from Γ, VASP relaxed 19 defect structures with PBEsol, and then, with r²SCAN, the best at each charge that the defect held. A relaxation stops, often at its first step in the second functional, once it is predicted to gain under 4 meV more in the first or 8 meV in the second, and that gain is counted. One that runs out of steps may have up to 50 meV left. The size correction (after Kumagai and Oba) uses a static permittivity of 10.3 to 11.5 by axis.", "The 4f electrons of Er are held in the core, so any band edge, level or trapping that they would bring is left out.", "An electron that might trap itself beside it wasn't sought. Only the nearest neighbours are listed, so longer bonds may be left out.", "The remaining notes are on the crystal's structure and ground state.", "The gap in r²SCAN is typically 20 to 30% too narrow, by our tests."], "caution": "Some of these results are doubtful; see the notes after them.", "values": {"host_band_gap_eV": 1.69, "stable_charges": [0], "transition_levels": [], "formation_energy_with_fermi_level_at_valence_band_top_eV": {"0": 1.54}, "formation_energy_with_fermi_level_in_mid_gap_eV": 1.54, "growth_for_these_energies": {"favours_the_defect": "most", "chemical_potentials_from_elements_at_0_K_eV": {"Er": -3.07, "In": -0.04}, "in_equilibrium_with": ["the phases into which the crystal would decompose, in its place", "solid InP from the Materials Project", "solid ZnS from the Materials Project", "solid Er₂S₃ (structure by analogy)", "solid ErZn₃P₃ from the Materials Project"]}}, "structure": {"cell": {"a": 4.033, "c": 19.538}, "sites": [["Zn", "3a", 0, 0, 0], ["In", "3a", 0, 0, 0.4977], ["P", "3a", 0, 0, 0.1196], ["S", "3a", 0, 0, 0.6279]], "relaxed_in": "r²SCAN", "starting_structure": "a calculated one from the Alexandria database"}, "ground_state": {"method": "r²SCAN", "program": "our DFT code", "energy_above_hull_meV_per_atom": 67, "magnetic_order": "none"}, "notes_on_the_results": {"notes": ["Aligned by the mean electrostatic potential, HSE06's valence-band top lies 0.27 eV below r²SCAN's, and its conduction-band bottom 0.19 eV above r²SCAN's, whose gap is 1.23 eV with the supercell's settings. Unless it is said below, a deep level stays put while those edges move, so its depth changes by that edge's shift.", "The defect is neutral at every Fermi level, with no level in the gap.", "At a charge of 0, it has 1 S at 2.57 Å and 3 P at 2.61 Å, where In had 3 P at 2.49 Å and 1 S at 2.54 Å, and lies 0.3 Å off the site.", "These energies put the crystal 67 meV per atom above its competing phases of other formulas, so it is taken as level with them, which narrows the chemical potentials' range or fixes them.", "With the Fermi level at the valence-band top, the formation energy is 3.63 eV at a charge of +2 and 6.88 eV at −2. By these runs those charges are never stable, and in a larger cell the defect may not keep them.", "No growth is in equilibrium with so unstable a crystal. Its own atoms' chemical potentials are on average 0.07 eV higher than those that are used, and one element's may be many times that, which would shift the formation energies, but not the levels."]}, "run_times": {"this_property": ["Our DFT code, r²SCAN single point (4 atoms, 108 k-points): 3 s on 4 vCPUs (AMD EPYC).", "Our DFT code, HSE06 single point (4 atoms, 196 k-points): 11 s on 16 vCPUs (AMD EPYC).", "Our DFT code, r²SCAN single point with band energies (4 atoms, 196 k-points, bands at 4 k-points): 3 s on 4 vCPUs (AMD EPYC).", "Our DFT code, r²SCAN DFPT Γ-point phonons, permittivity and Born charges with their ground state (4 atoms, 256 k-points, 864-point k-mesh for the density and further k-points of its own for the field's response): 21 s on 16 vCPUs (AMD EPYC).", "pydefect, finite-size charge corrections, 18 runs: 1 to 3 s each on 4 vCPUs (AMD EPYC), summing to 49 s.", "Its runs, timed or not, include those on the perfect crystal, and any on an element, but not those behind its hull of competing phases."]}}